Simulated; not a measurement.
{"formula": "Sc2MgCBi", "space_group": "P4/mmm", "property": "electric field gradients and quadrupole couplings", "method": {"name": "r²SCAN", "program": "dft", "known_error": "In our tests on 74 crystals, 83 quadrupole couplings of various elements lay typically 10% from the measured ones, and within 25% four times in five, though small ones can be far off."}, "notes": ["The gradients are for atoms at rest. Vzz is the tensor's principal value of largest size. A coupling is the size of eQVzz/h, for the isotope's tabulated quadrupole moment Q (Stone, IAEA, INDC(NDS)-0833, 2021, and for Bi arXiv:2503.19488). The gradients are calculated with harder PAW data than usual, which can change the gradients at elements other than Bi by about a tenth.", "Spin–orbit coupling is left out, which can move the gradients at and beside Bi. In our tests it moved some heavy elements' by next to nothing, and Bi's in Bi₂Se₃ by over half."], "caution": "Some of these results are doubtful; see the notes after them.", "structure": {"cell": {"a": 4.596, "c": 4.402}, "sites": [["Sc", "2e", 0, 0.5, 0.5], ["Mg", "1a", 0, 0, 0], ["C", "1b", 0, 0, 0.5], ["Bi", "1c", 0.5, 0.5, 0]], "relaxed_in": "r²SCAN", "starting_structure": "a calculated one from the Alexandria database"}, "values": {"sites": {"Sc": {"Vzz_1e21_V_per_m2": -12.1, "asymmetry": 0.17, "isotope": "45Sc", "quadrupole_coupling_size_MHz": 64.6, "highest_NQR_line_MHz": 13.8}, "Mg": {"Vzz_1e21_V_per_m2": -4.68, "asymmetry": 0.0, "isotope": "25Mg", "quadrupole_coupling_size_MHz": 22.5, "highest_NQR_line_MHz": 6.76}, "C": {"Vzz_1e21_V_per_m2": 1.72, "asymmetry": 0.0}, "Bi": {"Vzz_1e21_V_per_m2": -12.7, "asymmetry": 0.0, "Vzz_axis": "along c", "isotope": "209Bi", "quadrupole_coupling_size_MHz": 130, "highest_NQR_line_MHz": 21.6}}}, "ground_state": {"method": "r²SCAN", "program": "dft", "energy_above_hull_meV_per_atom": 16, "magnetic_order": "none"}, "notes_on_the_results": {"notes": ["By Löwdin's projections, Bi's p orbital along the axis of Vzz holds 1.37 electrons, and the two across it 1.43 each on average. These counts move charge from anions to cations, so they compare only between sites with like neighbours, and to about 0.03 electron. In our tests an imbalance of under 0.2 electron followed the gradient poorly.", "At Sc, Mg and C, a coarser mesh of k-points may change the gradient by up to a quarter, or by 0.04 × 10²¹ V/m² where it is small."]}, "run_times": {"this_property": ["r²SCAN single point with electric field gradients, 2 runs (5 atoms, 800 eV cutoff): 27 s (1,960 k-points) and 44 s (4,312 k-points) on 4 vCPUs (AMD EPYC).", "r²SCAN single point (5 atoms, 972 k-points): 12 s on 4 vCPUs (AMD EPYC).", "Together these used 5.5 vCPU-minutes."]}}